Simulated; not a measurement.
{"formula": "HfV4W", "space_group": "F-43m", "property": "optical response and colour of a metal", "method": {"name": "r²SCAN", "program": "dft", "known_error": "In our tests on 21 metals, its reflectance near 633 nm missed the measured one by 4 percentage points in the median, but by 19 to 28 in copper, TiN and AuAl₂, and in an earlier test by 38 in VN."}, "notes": ["The spectrum is that of independent particles, without local fields or spin–orbit coupling. The free electrons' damping isn't calculated, but taken as 0.1 eV. The transitions between bands are smeared by 0.1 eV, and their lifetimes, which would smooth peaks and dips, are left out.", "A reflectance is a flat surface's at normal incidence, and the colour is that of its mirror reflection in daylight. They and ε are means over polarisations. The film is free-standing and has that mean ε, and the sunlight is AM1.5G. The sphere is far smaller than the wavelength, and a value for a range is a mean over photon energy. The dip is the lowest clear local minimum from 390 to 750 nm, and its place is only rough.", "These are the figures of the magnetic order that is given, and can change much with that order. The plasma energy and colour can be far off if the moments are false.", "The lowest plasmon is taken as the first energy at which ε₁ rises through zero with an ε₂ under 2, or under 5 if that zero is sharp. The strongest peak of energy loss can lie far higher. Over 8 eV ε₁ often grazes zero, so the plasmon can be many eV wide, and another zero could have counted. Its energy hasn't been tested against measurement."], "caution": "The crystal's structure or ground state is in some doubt; see the notes after the results.", "values": {"unscreened_plasma_energy_of_free_electrons_eV": 2.99, "lowest_plasmon_eV": 20.63, "interband_onset_eV": null, "reflectance_percent": {"450 nm": 62, "550 nm": 65, "633 nm": 63, "650 nm": 63}, "permittivity_at_633_nm": {"ε1": 6.5, "ε2": 41}, "dip_in_reflectance": {"wavelength_nm": 390, "reflectance_percent": 53}, "interband_ε2": {"0.5 eV": 53, "0.75 eV": 49, "1 eV": 40, "1.25 eV": 34, "1.5 eV": 37, "2 eV": 41, "3 eV": 17, "5 eV": 11}, "colour_CIELAB": {"L*": 84, "a*": -2, "b*": 2, "C*": 2}, "sunlight_absorbed_by_an_opaque_piece_percent": 38, "daylight_through_a_10_nm_film_percent": 10, "absorption_of_a_small_sphere_in_water_um2_per_um3": {"400 to 700 nm": 9.6, "700 to 1350 nm": 3.1}, "mean_interband_ε2_from_800_to_2500_nm": 41}, "structure": {"cell": {"a": 7.113}, "sites": [["Hf", "4a", 0, 0, 0], ["V", "16e", 0.6254, 0.6254, 0.6254], ["W", "4c", 0.25, 0.25, 0.25]], "relaxed_in": "r²SCAN", "starting_structure": "a calculated one from the Alexandria database"}, "ground_state": {"method": "r²SCAN", "program": "dft", "energy_above_hull_meV_per_atom": 26, "magnetic_order": "ferromagnetic", "kind_of_order_is_decided_in_this_method": false}, "notes_on_the_results": {"notes": ["The mean ε₁ first rises through zero at 0.62 eV, but with an ε₂ of 52 that is too damped to count as a plasmon. The lowest zero that is sharp, or has little loss, is the plasmon at 20.63 eV.", "Up to 8 eV, the mean ε₂ of the transitions between bands has a local peak of 43 at 1.8 eV. It is already over 1 at 0.3 eV, the lowest energy that is looked at, so no onset is given. A clear window, in which it stays under 1 just above the plasmon, is looked for only where the plasmon lies under 5 eV.", "The absorption of a small sphere of it in water has no strong, clear peak between 0.5 and 5 eV, but rises to 44 μm² per μm³ by 5 eV. The sphere's plasmon needs ε₁ near −3.5 and a small ε₂.", "The remaining notes are on the crystal's structure and ground state.", "DFT often gives a metal weak moments that the real one lacks, so this one's may not be real."]}, "run_times": {"this_property": ["r²SCAN single point with independent-particle optics (6 atoms, 1,024 k-points, 105 bands, k·p interpolation between the k-points, spin-polarised): 63 s on 4 vCPUs (AMD EPYC)."]}}